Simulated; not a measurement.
{"reaction": "Zr(NiPr2)(OMe)3 → ZrH(OMe)3 + iPrN=CMe2", "what": "β-Hydride elimination from NiPr2 in (diisopropylamido)trimethoxozirconium, in the gas", "ligands": {"NiPr2": "diisopropylamido", "OMe": "methoxo"}, "about": "Each species is calculated as one uncharged molecule in vacuum, in its lowest form found, whatever its form in a real solid, liquid or vapour. Molecules are chosen to fill series, and some have never been made.", "series": ["β-Hydride elimination from NiPr2 in M(NiPr2)(OMe)3, in the gas", "β-Hydride elimination from X in Zr(OMe)3X, in the gas", "β-Hydride elimination from NiPr2 in Zr(NiPr2)Z3, in the gas"], "method": {"program": "The DFT code, in Gaussian basis sets, with all electrons and scalar relativity (X2C).", "structures": "Shapes, conformers and spins were searched with the learned potential OrbMol-v2. The lowest few of each spin were then relaxed in PBE0-D3(BJ), which also gave the harmonic vibrations. That used x2c-TZVPPall on C and H, and the energies' basis on other atoms.", "energies": "Single points on those structures, each with a search for lower electronic states, in x2c-TZVPPall (quadruple zeta from K on) with added diffuse functions, and with no counterpoise correction. Open shells are unrestricted, and so is a singlet where that lowers it. Each species has the spin that is lowest in ωB97M-V, which is the main method. ωB97M(2) is a double hybrid.", "CCSD(T)": "On restricted Hartree–Fock orbitals, in x2c-TZVPPall, plus MP2's change on going to x2c-QZVPPall with added diffuse functions. Hf to Hg instead have cc-pwCVTZ-PP and cc-pwCVQZ-PP, with core potentials. The valence is correlated, with any shells just under it, and the rest is frozen. It isn't extrapolated to a complete basis.", "thermal_terms": "An ideal gas at 1 bar, of rigid rotors with PBE0-D3(BJ)'s unscaled harmonic vibrations. The entropy of modes under about 100 cm⁻¹ is damped by Grimme's formula. Only one conformer counts, so entropies and free energies of floppy molecules are rough. All the methods share these terms, and the spin–orbit shift.", "charges_and_bond_orders": "Intrinsic charges and spin populations come from the DFT code's own form of intrinsic atomic orbitals, and bond orders are Wiberg–Mayer indices in similar orbitals.", "spin_orbit_coupling": "Its shift is that of self-consistent two-component PBE0, in a triple-zeta basis with spin–orbit core potentials on heavy atoms. A light degenerate radical has its first-order lowering instead, and a free F, Cl or Br atom has its hydride's shift plus that lowering (an atom's from the DFT code's built-in PBE atom)."}, "check_against_measurements": "This kind of step is unchecked, as the check had no such case. On 16 measured enthalpies of reductive elimination (of H2, CH4, SiH4 or a halogen, mostly from groups 13 and 14), ωB97M-V is off by a mean of 11 kJ/mol (3.7%), and passes the marks that were set beforehand.", "check_of_the_search": "Of 139 random reactions that were searched again, with 2.5 times the effort and other random starts, 0 of 263 species and 2 of 32 saddles came out over 4 kJ/mol lower. The largest fall in a barrier was 41 kJ/mol (13%). The reaction enthalpies moved by a mean of 0.1 kJ/mol (0.04%). That leaves out 1 whose repeat hadn't ended.", "products_less_reactants": {"enthalpy_at_298_K_kJ_per_mol": {"ωB97M-V": 163.2, "PBE0-D3(BJ)": 171.7, "r²SCAN-D4": 165.6, "ωB97M(2)": 167.5, "CCSD(T)": 170.5}, "agreement": "The 5 values agree on its sign. They span 8 kJ/mol, or 5% of ωB97M-V's.", "its_parts_kJ_per_mol": {"ωB97M-V electronic energy": 181.1, "spin–orbit shift": 0.0, "PBE0-D3(BJ) zero-point energy": -17.8, "heating to 298 K": -0.1}, "PBE0-D3(BJ)_entropy_at_298_K_J_per_mol_K": 184, "ωB97M-V_Gibbs_energy_at_1_bar_kJ_per_mol": {"298 K": 108, "500 K": 68, "700 K": 27}, "D3(BJ)_dispersion's_part_of_PBE0's_value_kJ_per_mol": 28.3}, "barrier": {"path": "One step, in the reactant's spin, in which a hydrogen moves from the ligand's β carbon to the centre, through a four-membered ring. No other mechanism was searched, and one may be faster.", "search": "It's the lowest found in 48 tries with the learned potential OrbMol-v2, refined in PBE0-D3(BJ). It was followed downhill to both sides in PBE0-D3(BJ) too.", "check_against_measurements": "This reaction counts as unchecked, as the check had too few cases like it. A check on 9 measured activation energies (of β-hydride elimination from alkyls of B, Al and Ga, and of the decay of SiH4, Si2H6 and GeH4) missed its marks, as only 5 gave a saddle in PBE0. With ωB97M-V added for such saddles, 9 of the same cases give one, and ωB97M-V is off by a mean of 10 kJ/mol (6.3%), and most on Si2H6, whose saddle lies under its products. Its changes between like molecules are 83% off, and too few are clear for a verdict.", "notes": ["In enthalpy the saddle lies below the separate products, so parting those takes more than this barrier."], "from_the_separate_reactants_to_the_saddle_without_tunnelling": {"enthalpy_at_298_K_kJ_per_mol": {"ωB97M-V": 149.1, "PBE0-D3(BJ)": 155.5, "r²SCAN-D4": 142.5, "ωB97M(2)": 153.7, "CCSD(T)": 154.8}, "agreement": "The 5 values agree on its sign. They span 13 kJ/mol, or 9% of ωB97M-V's.", "its_parts_kJ_per_mol": {"ωB97M-V electronic energy": 164.5, "spin–orbit shift": 0.0, "PBE0-D3(BJ) zero-point energy": -12.4, "heating to 298 K": -3.0}, "PBE0-D3(BJ)_entropy_at_298_K_J_per_mol_K": -26, "ωB97M-V_Gibbs_energy_at_1_bar_kJ_per_mol": {"298 K": 157, "500 K": 159, "700 K": 161}, "D3(BJ)_dispersion's_part_of_PBE0's_value_kJ_per_mol": -2.1}, "saddle_in_PBE0-D3(BJ)": {"imaginary_wavenumber_cm⁻¹": 126, "breaking": [{"bond": "C–H", "length_Å": 2.028, "order": 0.13}, {"bond": "Zr–N", "length_Å": 2.439, "order": 0.3}], "forming": [{"bond": "Zr–H", "length_Å": 1.937, "order": 0.57}], "moving_hydrogen's_intrinsic_charge_e": -0.36, "centre's_intrinsic_charge_e": 1.46, "atoms_Å": "Zr 0.000 0.000 0.000; C 2.479 -0.545 -1.841; C 1.836 0.812 -1.913; C 1.676 1.360 -3.298; N 1.761 1.483 -0.805; C 1.469 2.917 -0.806; C 2.638 3.707 -1.381; C 1.224 3.368 0.625; H 3.546 -0.414 -2.059; H 2.056 -1.234 -2.568; H 2.423 -0.973 -0.837; H 0.014 -0.077 -1.935; H 2.661 1.631 -3.691; H 1.257 0.593 -3.946; H 1.035 2.238 -3.328; H 0.564 3.120 -1.398; H 2.829 3.481 -2.429; H 3.544 3.485 -0.813; H 2.440 4.777 -1.300; H 0.390 2.834 1.076; H 2.115 3.184 1.229; H 1.003 4.436 0.653; C -1.547 -2.859 -0.411; O -0.931 -1.681 -0.031; H -1.098 -3.716 0.103; H -1.454 -3.020 -1.491; H -2.614 -2.836 -0.164; C 2.516 -0.132 2.011; O 1.271 -0.352 1.447; H 3.103 0.578 1.415; H 3.084 -1.068 2.084; H 2.416 0.274 3.024; C -2.367 2.068 0.931; O -1.312 1.349 0.391; H -3.114 2.291 0.162; H -2.016 3.018 1.351; H -2.859 1.504 1.731"}}, "rates": {"method": "Transition-state theory for this one path, with no tunnelling or recrossing. It's capped where the step or its reverse would outrun the collisions of hard spheres 5 Å across. It's the forward rate alone, in the high-pressure limit, so a small molecule at a reactor's pressure can be far slower, and a surface far faster. The rates aren't checked against measurements, and an error of 10 kJ/mol changes one 8-fold at 300 °C. The methods share their entropies, whose error can be tenfold too, and isn't in the spread.", "200 °C": {"log10_of_the_rate_per_s": {"ωB97M-V": -4.5, "PBE0-D3(BJ)": -5.3, "r²SCAN-D4": -3.8, "ωB97M(2)": -5.1, "CCSD(T)": -5.2}, "spread_across_methods_in_powers_of_ten": 1.4, "in_ωB97M-V": {"set_by": "the saddle", "ΔH_kJ_per_mol": 149, "log10_of_the_prefactor_of_exp(−ΔH/RT)_per_s": 11.9}}, "300 °C": {"log10_of_the_rate_per_s": {"ωB97M-V": -1.5, "PBE0-D3(BJ)": -2.1, "r²SCAN-D4": -0.9, "ωB97M(2)": -1.9, "CCSD(T)": -2.0}, "spread_across_methods_in_powers_of_ten": 1.2, "in_ωB97M-V": {"set_by": "the saddle", "ΔH_kJ_per_mol": 149, "log10_of_the_prefactor_of_exp(−ΔH/RT)_per_s": 12.1}}, "400 °C": {"log10_of_the_rate_per_s": {"ωB97M-V": 0.7, "PBE0-D3(BJ)": 0.2, "r²SCAN-D4": 1.2, "ωB97M(2)": 0.3, "CCSD(T)": 0.3}, "spread_across_methods_in_powers_of_ten": 1.0, "in_ωB97M-V": {"set_by": "the saddle", "ΔH_kJ_per_mol": 149, "log10_of_the_prefactor_of_exp(−ΔH/RT)_per_s": 12.2}}}, "species": [{"species": "Zr(NiPr2)(OMe)3", "name": "(diisopropylamido)trimethoxozirconium", "formula": "C9H23NO3Zr", "spin": "singlet", "starts_relaxed": {"by the learned potential": 48, "by DFT, until clearly higher": 2}, "in_PBE0-D3(BJ)": {"bonds_to_the_centre": [{"ligand": "NiPr2", "count": 1, "distances_Å": {"Zr–N": 2.038}, "bond_order": 0.94, "relaxed_force_constant_N_per_m": 287, "ligand's_intrinsic_charge_e": -0.33}, {"ligand": "OMe", "count": 2, "distances_Å": {"Zr–O": 1.936}, "bond_order": 0.93, "relaxed_force_constant_N_per_m": 353, "ligand's_intrinsic_charge_e": -0.41}, {"ligand": "OMe", "count": 1, "distances_Å": {"Zr–O": 1.925}, "bond_order": 0.98, "relaxed_force_constant_N_per_m": 372, "ligand's_intrinsic_charge_e": -0.38}], "angles_degrees": {"N–Zr–O": [106, 108], "O–Zr–O": [110, 112]}, "centre's_charge_e": {"intrinsic": 1.54, "Bader": 2.58}, "dipole_moment_D": 0.33, "highest_filled_level_eV": -5.88, "orbital_gap_eV": 5.61, "zero_point_energy_kJ_per_mol": 833.9, "entropy_at_298_K_J_per_mol_K": 667, "strongest_harmonic_infrared_bands_[cm⁻¹,km/mol]": [[1211, 1258], [1228, 251], [1253, 131], [2995, 288], [3059, 134]], "atoms_Å": "Zr 0.000 0.000 0.000; C 3.051 1.077 -2.230; C 1.606 0.593 -2.299; C 1.086 0.570 -3.733; N 0.724 1.307 -1.386; C 0.530 2.729 -1.617; C 1.014 3.549 -0.428; C -0.928 3.042 -1.930; H 3.131 2.115 -2.560; H 3.697 0.475 -2.871; H 3.421 1.017 -1.206; H 1.620 -0.461 -1.963; H 1.054 1.577 -4.154; H 1.730 -0.036 -4.374; H 0.076 0.157 -3.763; H 1.126 3.028 -2.488; H 2.067 3.348 -0.224; H 0.441 3.287 0.466; H 0.892 4.620 -0.606; H -1.267 2.477 -2.800; H -1.560 2.766 -1.081; H -1.073 4.107 -2.128; C 2.686 -1.236 1.490; O 1.503 -0.757 0.956; H 3.490 -0.497 1.395; H 3.007 -2.151 0.978; H 2.568 -1.470 2.554; C -2.019 1.593 2.075; O -1.160 1.018 1.150; H -2.078 2.675 1.918; H -1.669 1.417 3.097; H -3.029 1.181 1.982; C -1.515 -2.376 -1.739; O -0.946 -1.406 -0.934; H -1.336 -2.163 -2.800; H -2.599 -2.426 -1.584; H -1.096 -3.364 -1.518"}}, {"species": "ZrH(OMe)3", "name": "hydridotrimethoxozirconium", "formula": "C3H10O3Zr", "spin": "singlet", "starts_relaxed": {"by the learned potential": 32, "by DFT, until clearly higher": 1}, "in_PBE0-D3(BJ)": {"bonds_to_the_centre": [{"ligand": "H", "count": 1, "distances_Å": {"Zr–H": 1.874}, "bond_order": 0.83, "relaxed_force_constant_N_per_m": 151, "ligand's_intrinsic_charge_e": -0.36}, {"ligand": "OMe", "count": 3, "distances_Å": {"Zr–O": 1.913}, "bond_order": 1.01, "relaxed_force_constant_N_per_m": 387, "ligand's_intrinsic_charge_e": -0.37}], "angles_degrees": {"H–Zr–O": [106], "O–Zr–O": [113]}, "centre's_charge_e": {"intrinsic": 1.47, "Bader": 2.5}, "dipole_moment_D": 2.9, "highest_filled_level_eV": -7.35, "orbital_gap_eV": 7.01, "zero_point_energy_kJ_per_mol": 341.6, "entropy_at_298_K_J_per_mol_K": 464, "strongest_harmonic_infrared_bands_[cm⁻¹,km/mol]": [[582, 430], [1206, 1340], [1632, 380], [3012, 315], [3082, 199]], "atoms_Å": "Zr 0.000 0.000 0.000; H -0.696 -1.569 -0.754; C 2.062 -0.812 2.438; O 1.179 -0.575 1.393; H 1.686 -0.382 3.371; H 2.193 -1.888 2.585; H 3.043 -0.373 2.226; C -2.488 1.809 1.182; O -1.511 0.974 0.655; H -2.536 2.751 0.626; H -2.279 2.038 2.232; H -3.468 1.327 1.125; C 1.611 1.687 -2.327; O 0.908 0.903 -1.421; H 1.586 1.231 -3.321; H 1.172 2.687 -2.398; H 2.657 1.790 -2.023"}}, {"species": "iPrN=CMe2", "name": "N-isopropyl-2-propanimine", "formula": "C6H13N", "smiles": "CC(C)=NC(C)C", "spin": "singlet"}], "run_times": ["search over shapes, conformers and spins, with the learned potential OrbMol-v2, 3 runs (17 to 37 atoms): 51 to 726 s each on 4 vCPUs (AMD EPYC).", "PBE0-D3(BJ) relaxations and vibrations, in the DFT code (37 atoms): 650 s on 16 vCPUs (AMD EPYC).", "single points in four functionals, with PBE0's charges and bond orders, in the DFT code, 2 runs (37 atoms): 275 to 306 s each on 16 vCPUs (AMD EPYC).", "PBE0-D3(BJ) relaxations and vibrations, in the DFT code, 2 runs (17 to 20 atoms): 37 to 176 s each on 8 vCPUs (AMD EPYC).", "single points in four functionals, with PBE0's charges and bond orders, in the DFT code, 2 runs (17 to 20 atoms): 65 to 104 s each on 8 vCPUs (AMD EPYC).", "PBE0 single points without and with spin–orbit coupling, in the DFT code, 2 runs (37 atoms): 37 to 48 s each on 16 vCPUs (AMD EPYC).", "CCSD(T) in a triple-zeta basis, and MP2 in a quadruple-zeta one, in the DFT code, 2 runs (37 atoms): 85 to 93 s each on one H200.", "PBE0 single points without and with spin–orbit coupling, in the DFT code, 2 runs (17 to 20 atoms): 13 to 14 s each on 4 vCPUs (AMD EPYC).", "CCSD(T) in a triple-zeta basis, and MP2 in a quadruple-zeta one, in the DFT code, 2 runs (17 to 20 atoms): 142 to 329 s each on 16 vCPUs (AMD EPYC).", "search for the saddle point, with the learned potential OrbMol-v2 (37 atoms): 2,683 s on 4 vCPUs (AMD EPYC).", "PBE0-D3(BJ) saddle search and vibrations, in the DFT code (37 atoms): 1,572 s on 16 vCPUs (AMD EPYC)."]}